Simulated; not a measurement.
{"formula": "GaAl7O12", "space_group": "R-3", "property": "pair of antisites", "of": {"defect": "Al and Ga on each other's sites", "charge": 0}, "method": {"name": "r²SCAN supercell, relaxed in a fixed cell", "program": "dft", "known_error": "It wasn't checked against measurement; in seven tests a larger cell changed it by up to 0.34 eV, and may change it by more where the two atoms aren't neighbours or leave their sites."}, "notes": ["Two nearby atoms of unlike elements, from among Al and Ga, were exchanged in a supercell of 80 atoms that repeats every 9.6 Å, and all atoms were relaxed in the fixed cell.", "Only the neutral defect was calculated, though in a crystal with a gap a charged one may cost less.", "An element's sites are numbered in the order in which the structure lists them.", "The remaining notes are on the crystal's structure and ground state.", "The gap in r²SCAN is typically 20 to 30% too narrow, by our tests."], "structure": {"cell": {"a": 9.575, "c": 13.056}, "sites": [["Ga", "6c", 0, 0, 0.1435], ["Al", "6c", 0, 0, 0.3511], ["Al", "18f", 0.0017, 0.5011, 0.1475], ["Al", "18f", 0.0024, 0.5004, 0.3514], ["O", "18f", 0.0005, 0.347, 0.7513], ["O", "18f", 0.0025, 0.1565, 0.2523], ["O", "18f", 0.0138, 0.179, 0.5833], ["O", "18f", 0.0139, 0.8276, 0.0815]], "relaxed_in": "r²SCAN", "starting_structure": "an ordered model of a disordered alloy, made by putting other elements into a structure from the Materials Project or the Crystallography Open Database and relaxing it with the learned potential PET-OMat"}, "values": {"energy_to_exchange_two_nearby_atoms_eV": 0.0}, "ground_state": {"method": "r²SCAN", "program": "dft", "energy_above_hull_meV_per_atom": 8, "magnetic_order": "none"}, "notes_on_the_results": {"notes": ["The cheapest pair is Al2–Ga (2.83 Å), whose exchange takes 0.00 eV.", "The mean distance to the atoms that were nearest to each site goes from 1.92 to 1.98 Å with Ga on Al2's site (6 O, which end at 1.90 to 2.07 Å) and from 1.98 to 1.92 Å with Al on Ga's site (6 O).", "The crystal's gap in r²SCAN is 6.36 eV, and the swap leaves no level deep in it, and no free electrons or holes.", "A learned potential (PET-OMat) gave DFT its first guesses, and found no other low minimum by pushing the atoms around this pair, leaving aside any in which it goes back. Also relaxed: Al3–Ga (3.23 Å), 0.01 eV higher; Al3–Ga (3.49 Å), 0.04 eV higher; Al3–Ga (3.54 Å), 0.04 eV higher; Al1–Ga (2.71 Å), 0.05 eV higher."]}, "run_times": {"this_property": ["The learned potential PET-OMat, relaxations of a supercell with an antisite pair (80 atoms, 5 defect positions): 32 s on 16 vCPUs (Intel Xeon).", "r²SCAN relaxation in a fixed cell, 6 runs (80 atoms, 2×2×2 k-mesh, 4 steps): 12 to 23 s each on 16 vCPUs (AMD EPYC), summing to 1.8 min.", "r²SCAN single point, 15 runs (80 atoms): from 13 s to 46 s (both of those: 25 k-points) on 16 vCPUs (AMD EPYC), summing to 6.7 min.", "r²SCAN single point, 2 runs (40 atoms): 12 s (16 k-points) and 17 s (50 k-points) on 4 vCPUs (AMD EPYC).", "Together these used 2.5 vCPU-hours.", "Its runs, timed or not, include those on the perfect crystal."]}}